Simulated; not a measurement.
{"material": "amorphous Al₅₅Y₄₀Si₅ oxide", "family": "silicate, aluminate and oxynitride glasses", "design": {"Al": 55, "Mg": 0, "Sr": 0, "La": 0, "Y": 40, "Sc": 0, "Ta": 0, "Ti": 0, "nitrogen": 0}, "nominal_atomic_percent": {"Al": 21.78, "Y": 15.84, "Si": 1.98, "O": 60.4}, "method": "A learned potential (a NEP fitted to r²SCAN) cooled 16 melts of about 399 atoms from 3330 K at 7 K/ps in LAMMPS. Anions were kept from pairing in the melts, and any percentage of N in the name is of the anions. The densities and neighbours are the potential's, at 300 K, over the 16 that stayed amorphous. The mean coordination counts the anions around a cation, which lie within 2.4 Å of Al, 2.1 Å of Si and 3 Å of Y. The neighbours are counted in the same way. The rest are means over small cells, which the potential quenched faster. r²SCAN in the DFT code relaxed the atoms without spin, in a cell whose volume the potential had set, and HSE06 was run on the result. A gap lies between a cell's highest filled and lowest empty levels at Γ, so tail and defect states count. The formation energy is from the elements' crystals and O₂ and N₂ molecules, with no correction. The quench is many orders of magnitude faster than any real melt's, and the glass has no hydrogen or pores, so a deposited film may be denser or lighter. This composition may crystallise or unmix when it is really melted.", "check_against_measurements": {"summary": "This method's density was compared with 56 measurements on bulk silicate, aluminate and oxynitride glasses, of which 23 were new after the potential's last refit. It was 4% low on average and 11% low at worst, in the only glass with Ta, and a change between two glasses was off by 3.7% (root mean square). Only one glass had Ti, and every one with nitrogen also had Mg, Sr, Sc, Y or La. The number density is the same quantity over the known mean mass, so it has the same errors. No deposited film was compared, and nor was any gap, formation energy or coordination number.", "properties": {"density": {"bar": "met", "least_change_taken_as_resolved": "8%"}, "number density": {"bar": "met", "least_change_taken_as_resolved": "8%"}}}, "density_g_per_cm3": {"mean": 3.931, "standard_error": 0.016}, "atoms_per_nm3": {"mean": 78.449, "standard_error": 0.312}, "mean_coordination": {"mean": 5.23, "standard_error": 0.024}, "formation_energy_ev_per_atom": {"mean": -3.388, "standard_error": 0.007}, "r2scan_gap_ev": {"mean": 4.192, "standard_error": 0.04}, "hse06_gap_ev": {"mean": 5.237, "standard_error": 0.044}, "each_glass_density_g_per_cm3": [3.907, 3.904, 3.926, 3.919, 3.922, 3.989, 3.87, 3.856, 4.052, 3.937, 3.986, 3.828, 3.882, 3.902, 3.984, 4.027], "neighbours": {"Al": {"O": {"number": 4.323, "distance_angstrom": 1.809}}, "Si": {"O": {"number": 4.008, "distance_angstrom": 1.637}}, "Y": {"O": {"number": 6.631, "distance_angstrom": 2.375}}}, "small_cells": {"asked": 6, "relaxed": 6, "with_hse06": 6, "whose_relaxation_ended_early": 0, "with_crystalline_order": 0}, "run_times": ["a learned potential's quench at 7 K/ps in LAMMPS, 4 melts to a run, 4 runs (399 atoms): 2,610 to 3,578 s each on 4 vCPUs (AMD EPYC).", "a learned potential's quench of 6 small cells in LAMMPS (81 atoms): 342 s on 4 vCPUs (AMD EPYC).", "r²SCAN relaxation, 6 runs (78 to 81 atoms): 29 to 83 s each on 16 vCPUs (Intel Xeon).", "r²SCAN single point, 6 runs (78 to 81 atoms): 7 to 22 s each on 16 vCPUs (Intel Xeon).", "HSE06 single point, 6 runs (78 to 81 atoms): 17 to 30 s each on 16 vCPUs (Intel Xeon)."]}